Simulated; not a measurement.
{"formula": "Cs2Te2", "space_group": "Pbam", "property": "shifts of the vibrations at Γ with pressure", "method": {"name": "harmonic modes at Γ, from force constants by displacements in r²SCAN+rVV10, in cells with 2% less and more volume, with the shape and atoms relaxed", "program": "Our DFT code, with our own scripts for the modes and their slopes", "known_error": "In our tests on 14 insulators without moments, half of 62 measured slopes, all under 10 cm⁻¹ per GPa, were met within 0.4, and nine in ten within 1.1."}, "notes": ["A Grüneisen parameter is −d ln ν/d ln V, and a slope is that times the frequency over the bulk modulus, both at zero pressure and 0 K.", "Under 50 cm⁻¹ neither a Grüneisen parameter nor a slope counts as a value, since a small error in the forces can change them much.", "In our tests, two codes' Grüneisen parameters differed by up to 0.15 for lines above 170 cm⁻¹, and mostly by up to 0.4 for those from 90 to 150, and none under 90 was compared. For a line near 90 cm⁻¹ that pressure softens fast, they were −5.9 and −4.4.", "Polar modes are taken at their transverse frequencies.", "The values leave out spin–orbit coupling.", "The remaining notes are on the crystal's structure and ground state.", "The gap in r²SCAN+rVV10 is typically 20 to 30% too narrow, by our tests."], "caution": "The crystal's structure or ground state is in some doubt; see the notes after the results.", "values": {"highest_mode_slope_cm-1_per_GPa": 3.3, "highest_mode_gruneisen_parameter": 0.3, "least_gruneisen_parameter_of_modes_from_50_cm-1": 0.3, "modes": [{"frequency_cm-1": 27, "symmetry": "B2u", "allowed_in": "infrared", "gruneisen_parameter": null, "slope_cm-1_per_GPa": null, "kinetic_energy_and_motion": "Te 68%, Cs 32%; shifts Te₂ groups"}, {"frequency_cm-1": 36, "symmetry": "Au", "allowed_in": "neither Raman nor infrared", "gruneisen_parameter": null, "slope_cm-1_per_GPa": null, "kinetic_energy_and_motion": "Cs 64%, Te 36%"}, {"frequency_cm-1": 44, "symmetry": "B2g", "allowed_in": "Raman", "gruneisen_parameter": null, "slope_cm-1_per_GPa": null, "kinetic_energy_and_motion": "Cs 76%, Te 24%"}, {"frequency_cm-1": 48, "symmetry": "B3g", "allowed_in": "Raman", "gruneisen_parameter": null, "slope_cm-1_per_GPa": null, "kinetic_energy_and_motion": "Cs 100%"}, {"frequency_cm-1": 49, "symmetry": "Ag", "allowed_in": "Raman", "gruneisen_parameter": null, "slope_cm-1_per_GPa": null, "kinetic_energy_and_motion": "Cs 70%, Te 30%"}, {"frequency_cm-1": 53, "symmetry": "B3u", "allowed_in": "infrared", "gruneisen_parameter": 2.3, "slope_cm-1_per_GPa": 7.8, "kinetic_energy_and_motion": "Te 85%; shifts Te₂ groups"}, {"frequency_cm-1": 57, "symmetry": "B1g", "allowed_in": "Raman", "gruneisen_parameter": 1.1, "slope_cm-1_per_GPa": 4.1, "kinetic_energy_and_motion": "Cs 54%, Te 46%"}, {"frequency_cm-1": 57, "symmetry": "B3u", "allowed_in": "infrared", "gruneisen_parameter": 1.9, "slope_cm-1_per_GPa": 7.0, "kinetic_energy_and_motion": "Cs 77%, Te 23%"}, {"frequency_cm-1": 63, "symmetry": "Ag", "allowed_in": "Raman", "gruneisen_parameter": 1.5, "slope_cm-1_per_GPa": 6.2, "kinetic_energy_and_motion": "Cs 64%, Te 36%"}, {"frequency_cm-1": 63, "symmetry": "B2u", "allowed_in": "infrared", "gruneisen_parameter": 2.3, "slope_cm-1_per_GPa": 9.3, "kinetic_energy_and_motion": "Cs 55%, Te 45%"}, {"frequency_cm-1": 68, "symmetry": "Au", "allowed_in": "neither Raman nor infrared", "gruneisen_parameter": 1.8, "slope_cm-1_per_GPa": 7.8, "kinetic_energy_and_motion": "Te 64%, Cs 36%; shifts Te₂ groups"}, {"frequency_cm-1": 69, "symmetry": "B3g", "allowed_in": "Raman", "gruneisen_parameter": 1.3, "slope_cm-1_per_GPa": 5.6, "kinetic_energy_and_motion": "Te 100%; turns Te₂ groups"}, {"frequency_cm-1": 72, "symmetry": "B1g", "allowed_in": "Raman", "gruneisen_parameter": 1.6, "slope_cm-1_per_GPa": 7.3, "kinetic_energy_and_motion": "Cs 79%, Te 21%"}, {"frequency_cm-1": 73, "symmetry": "B2g", "allowed_in": "Raman", "gruneisen_parameter": 1.8, "slope_cm-1_per_GPa": 8.2, "kinetic_energy_and_motion": "Te 76%, Cs 24%; turns Te₂ groups"}, {"frequency_cm-1": 76, "symmetry": "B3u", "allowed_in": "infrared", "gruneisen_parameter": 1.5, "slope_cm-1_per_GPa": 7.1, "kinetic_energy_and_motion": "Cs 58%, Te 42%"}, {"frequency_cm-1": 78, "symmetry": "B2u", "allowed_in": "infrared", "gruneisen_parameter": 1.9, "slope_cm-1_per_GPa": 9.5, "kinetic_energy_and_motion": "Cs 62%, Te 38%"}, {"frequency_cm-1": 78, "symmetry": "B1u", "allowed_in": "infrared", "gruneisen_parameter": 2.0, "slope_cm-1_per_GPa": 10.2, "kinetic_energy_and_motion": "Te 51%, Cs 49%"}, {"frequency_cm-1": 82, "symmetry": "B1g", "allowed_in": "Raman", "gruneisen_parameter": 1.8, "slope_cm-1_per_GPa": 9.4, "kinetic_energy_and_motion": "Cs 67%, Te 33%"}, {"frequency_cm-1": 83, "symmetry": "Ag", "allowed_in": "Raman", "gruneisen_parameter": 1.9, "slope_cm-1_per_GPa": 10.2, "kinetic_energy_and_motion": "Cs 66%, Te 34%"}, {"frequency_cm-1": 171, "symmetry": "B1g", "allowed_in": "Raman", "gruneisen_parameter": 0.3, "slope_cm-1_per_GPa": 3.3, "kinetic_energy_and_motion": "Te 100%; stretches Te–Te"}, {"frequency_cm-1": 174, "symmetry": "Ag", "allowed_in": "Raman", "gruneisen_parameter": 0.3, "slope_cm-1_per_GPa": 3.3, "kinetic_energy_and_motion": "Te 100%; stretches Te–Te"}], "bulk_modulus_GPa": 16, "percent_change_of_axes_for_1_percent_of_volume": {"a": 0.41, "b": 0.32, "c": 0.27}}, "structure": {"cell": {"a": 6.075, "b": 11.538, "c": 4.993}, "sites": [["Cs", "4g", 0.1645, 0.1379, 0], ["Te", "4h", 0.1374, 0.4024, 0.5]], "relaxed_in": "r²SCAN+rVV10", "starting_structure": "a calculated one from the Materials Project"}, "ground_state": {"method": "r²SCAN+rVV10", "program": "our DFT code", "energy_above_hull_meV_per_atom": 0, "magnetic_order": "none"}, "notes_on_the_results": {"notes": ["A separate calculation of its harmonic spectrum, by frozen waves, found no imaginary mode at its own wavevectors.", "The remaining notes are on the crystal's structure and ground state.", "Only estimates put some other structures of this formula higher, so one may still be lower. They rest on stored DFT results in our DFT code's r²SCAN and VASP's r²SCAN, shifted by a fit to the scale of our DFT code's r²SCAN+rVV10. Only the shift depends on structures that a learned potential relaxed."]}, "run_times": {"this_property": ["Our DFT code, r²SCAN+rVV10 relaxation in a fixed cell, 6 runs (8 atoms, 120 k-points): from 7 s (1 step) to 15 s (4 steps) on 16 vCPUs (AMD EPYC), summing to 62 s.", "Our DFT code, r²SCAN+rVV10 finite-difference Γ-point phonons with their ground state, 4 runs (8 atoms): from 29 s (64 k-points) to 3.0 min (252 k-points) on 16 vCPUs, summing to 7.2 min.", "Together these used 2.2 vCPU-hours."]}}